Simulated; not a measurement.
{"formula": "Rb4KTl3Cl8", "space_group": "R-3m", "property": "electric field gradients and quadrupole couplings", "method": {"name": "r²SCAN+rVV10", "program": "dft", "known_error": "In our tests on 74 crystals, 83 quadrupole couplings of various elements lay typically 10% from the measured ones, and within 25% four times in five, though small ones can be far off."}, "notes": ["The gradients are for atoms at rest. Vzz is the tensor's principal value of largest size. A coupling is the size of eQVzz/h, for the isotope's tabulated quadrupole moment Q (Stone, IAEA, INDC(NDS)-0833, 2021). A site's number counts its element's sites in the structure's order.", "Spin–orbit coupling is left out, which can move the gradients at and beside Tl. In our tests it moved some heavy elements' by next to nothing, and Bi's in Bi₂Se₃ by over half.", "We haven't compared a gradient at Tl with measurement, so the known error doesn't cover it.", "The remaining notes are on the crystal's structure and ground state.", "Without spin–orbit coupling, the gap in r²SCAN+rVV10 of a halide of Tl or Pb is typically about 10% too narrow.", "With spin–orbit coupling a gap in r²SCAN+rVV10 is usually too narrow, so it needn't be nearer the real one than the gap without."], "caution": "Some of these results are doubtful; see the notes after them.", "structure": {"cell": {"a": 9.122, "c": 22.239}, "sites": [["Rb", "3a", 0, 0, 0], ["Rb", "9e", 0.5, 0, 0], ["K", "3b", 0, 0, 0.5], ["Tl", "9d", 0.5, 0, 0.5], ["Cl", "6c", 0, 0, 0.2487], ["Cl", "18h", 0.1644, 0.8356, 0.5808]], "relaxed_in": "r²SCAN+rVV10", "starting_structure": "a calculated one from the Alexandria database"}, "values": {"sites": {"Rb1": {"Vzz_1e21_V_per_m2": -0.55, "asymmetry": 0.0, "isotope": "87Rb", "quadrupole_coupling_size_MHz": 1.79, "highest_NQR_line_MHz": 0.895}, "Rb2": {"Vzz_1e21_V_per_m2": -0.72, "asymmetry": 0.47, "isotope": "87Rb", "quadrupole_coupling_size_MHz": 2.32, "highest_NQR_line_MHz": 1.2}, "K": {"Vzz_1e21_V_per_m2": 0.27, "asymmetry": 0.0, "isotope": "39K", "quadrupole_coupling_size_MHz": 0.39, "highest_NQR_line_MHz": 0.195}, "Tl": {"Vzz_1e21_V_per_m2": 1.05, "asymmetry": 0.88}, "Cl1": {"Vzz_1e21_V_per_m2": 0.085, "asymmetry": 0.0, "Vzz_axis": "along c", "isotope": "35Cl", "quadrupole_coupling_size_MHz": 0.167, "highest_NQR_line_MHz": 0.084}, "Cl2": {"Vzz_1e21_V_per_m2": -0.78, "asymmetry": 0.1, "Vzz_axis": "along its bonds to K and Rb", "isotope": "35Cl", "quadrupole_coupling_size_MHz": 1.53, "highest_NQR_line_MHz": 0.767}}}, "ground_state": {"method": "r²SCAN+rVV10", "program": "dft", "energy_above_hull_meV_per_atom": 19, "magnetic_order": "none"}, "notes_on_the_results": {"notes": ["By Löwdin's projections, Cl1's p orbital along the axis of Vzz holds 1.88 electrons, and the two across it 1.87 each on average; Cl2's p orbital along the axis of Vzz holds 1.93 electrons, and the two across it 1.88 each on average. These counts move charge from anions to cations, so they compare only between sites with like neighbours, and to about 0.03 electron. In our tests an imbalance of under 0.2 electron followed the gradient poorly.", "Where the asymmetry is near 1, Vzz's sign and axis say little."]}, "run_times": {"this_property": ["r²SCAN+rVV10 single point with electric field gradients (16 atoms, 4×4×4 k-mesh): 39 s on 4 vCPUs (Intel Xeon).", "r²SCAN+rVV10 single point (16 atoms, 4×4×4 k-mesh): 29 s on 4 vCPUs (Intel Xeon).", "Together these used 4.5 vCPU-minutes."]}}